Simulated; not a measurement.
{"material": "amorphous SiO₂/largely crystalline HfO₂ with an oxide layer of 50% Tb and 50% Ti", "family": "dipole layers between amorphous silica and largely crystalline hafnia", "design": {"dopant": "Tb", "codopant": "Ti", "share": 50}, "added_cations_1e14_per_cm2": {"Tb": 3.63, "Ti": 3.63}, "method": "Learned potentials made this structure. NEP89 quenched the two films, and PET-MAD relaxed them, and then, with every mass set to 25 u, melted the middle of the stack at 5000 K, held it at 3200 K for 4.5 ps, cooled it to 1400 K in 9 ps and then to 100 K, and relaxed it. r²SCAN in our DFT code at 500 eV (PAW, Γ point, dipole correction) then relaxed it for up to 12 steps, towards 0.12 eV/Å. Atoms tagged 0 stayed where the potentials put them, and those tagged 2 moved as one body. The undoped stacks' and crystalline oxides' values were calculated beforehand in our DFT code, with the same PAW files. A threshold shift is the vacuum step of a blank, which is the same stack with a layer of HfO₂, less this stack's. The learned potential is poor for open 4f shells, so it melted Y in place of Tb, and only the DFT relaxation tells the two apart. There Tb is trivalent, with its 4f electrons held in the core, so their levels are left out of the gap.", "check_against_measurements": "This method missed its check: for six elements, differences between mean shifts were 0.32 V off, where 0.25 was allowed and predicting no change gives 0.44. That supports a large change's direction, and not its size. The other quantities are unchecked. No measured shift was compared for Tb. Measured with Ti alone, in other stacks: about +0.25 V for 1 nm of its oxide (Maeng et al., Applied Physics Letters 96, 082905, 2010).", "limits": "There is no silicon channel, gate metal or fixed charge, and the layer was put at the interface by hand. The potentials have no explicit long-range electrostatics. PET-MAD's energies favour large dipoles more than r²SCAN's do, so it probably exaggerates differences between layers. The slab's free faces can set its gap. The melt's height is fixed by an assumed volume for each oxide, which the added thickness mostly repeats.", "note": "This is one small glass. Its step scatters from glass to glass by 0.6 to 1.2 V, depending on the layer, so only the mean of many is a prediction. A state's shares are as our DFT code divides it among the atoms, and another division would give other shares.", "caution": "Some of these results are doubtful; see the notes after them.", "zero_of_the_shifts": "The blank only adds HfO₂ to HfO₂, which should shift nothing, yet its vacuum step lies 0.26 ± 0.05 V from that of the stack with no layer, for an unknown cause. So the zero of these shifts is unsure by about that much, and those from the blank were mostly more negative than the measured ones. This layer's mean shift is negative from the blank and positive from the stack with no layer, so the calculation doesn't show which way it moves a threshold.", "threshold_shift_of_all_cells_V": {"mean": -0.234, "standard_error": 0.068, "cells": 128, "mean_from_the_stack_with_no_layer": 0.031}, "r2SCAN": {"vacuum_step_hafnia_less_silica_eV": -1.107, "slab_gap_eV": 3.45, "highest_filled_state_shares": {"O": 0.95, "Si": 0.0, "Hf": 0.05, "Tb": 0.0, "Ti": 0.0}, "lowest_empty_state_shares": {"O": 0.21, "Si": 0.01, "Hf": 0.02, "Tb": 0.01, "Ti": 0.76}, "threshold_shift_V": 0.373, "largest_force_left_eV_per_angstrom": 0.065, "dopants": {"Tb": {"effective_coordination_number": 6.03, "oxygen_bond_angstrom": 2.343, "share_of_its_oxygens_on_Si": 0.48, "share_of_its_oxygens_on_Hf": 0.72}, "Ti": {"effective_coordination_number": 4.44, "oxygen_bond_angstrom": 1.88, "share_of_its_oxygens_on_Si": 0.44, "share_of_its_oxygens_on_Hf": 0.44}}, "Si_O_Si_bridges": 39, "oxygens_on_one_Si": 18, "O_O_bonds": 0}, "structure_from_the_learned_potentials": {"cell_angstrom": [10.5, 10.5, 29.0], "elements": "O O Si O O O O O O O Si O O O Si Si O O Si Si O O Si Si O O Si O Si Si O Si Si Si Si Si O Si Si O Si O Si O O O O O Si O O O O O O Si O O O O O O O Si O O Si O O O O O O Hf Hf Hf O O O Hf O O O O O Hf O O O Hf Hf Hf O O O Hf O O O O O Hf O O O O O O O Hf O O O O Hf O Hf O O Hf Hf O O O Hf O O O O O Hf O Hf Hf Hf Hf O Hf O O O Hf O Hf Tb O Tb O Ti O O O Ti O O Tb O Ti Tb O O O O Ti O O", "tags": "1010001011010010111101101000001110001111111110101111000010000010000101112211222121112211111212222121121221212212111112122111222222211112111222211111111111111111111111", "positions_angstrom": [[8.284, 8.843, 10.053], [10.096, 2.97, 6.099], [2.951, 9.499, 10.205], [10.276, 7.886, 8.222], [8.275, 9.634, 7.579], [0.673, 5.413, 7.341], [8.118, 4.767, 10.424], [6.567, 9.819, 5.434], [1.206, 6.443, 9.818], [1.526, 9.585, 13.408], [7.968, 6.648, 6.448], [6.783, 5.922, 13.089], [10.433, 0.871, 7.644], [6.603, 4.826, 8.44], [5.328, 5.662, 12.433], [10.237, 1.318, 6.089], [4.927, 0.861, 15.356], [0.46, 1.427, 12.398], [9.37, 1.611, 12.064], [0.898, 6.014, 11.352], [8.426, 7.992, 5.592], [3.666, 0.439, 10.342], [8.654, 3.183, 14.676], [3.906, 7.888, 7.998], [6.085, 3.186, 10.741], [9.047, 0.356, 5.465], [1.273, 0.52, 8.475], [5.052, 3.951, 6.618], [8.095, 9.594, 5.966], [8.754, 8.41, 8.531], [8.688, 1.947, 15.731], [4.958, 2.862, 11.901], [3.319, 1.933, 9.814], [2.573, 0.771, 5.935], [4.541, 2.48, 7.069], [5.128, 10.182, 6.099], [2.85, 8.599, 11.503], [1.138, 0.639, 13.684], [7.74, 9.37, 11.529], [6.216, 9.729, 11.923], [6.553, 4.615, 10.06], [4.798, 4.175, 12.859], [9.835, 8.761, 16.98], [3.497, 2.857, 11.121], [0.469, 7.287, 12.323], [2.347, 10.496, 7.37], [5.041, 5.236, 17.406], [4.578, 6.407, 7.849], [9.426, 3.878, 10.129], [0.025, 4.629, 11.11], [5.597, 5.704, 10.811], [9.278, 2.351, 10.641], [7.896, 7.128, 8.017], [5.435, 1.147, 6.781], [3.135, 2.264, 6.273], [9.962, 4.317, 7.061], [8.754, 0.11, 11.968], [4.354, 2.448, 8.676], [2.32, 7.533, 7.759], [6.473, 6.124, 6.091], [8.878, 5.3, 6.338], [1.109, 0.936, 5.254], [4.019, 8.61, 9.394], [0.96, 6.769, 8.235], [9.624, 3.639, 8.508], [4.681, 8.892, 6.984], [5.628, 5.337, 7.242], [1.812, 1.895, 9.19], [3.78, 10.468, 5.175], [8.143, 8.262, 12.653], [7.289, 3.961, 15.045], [1.437, 9.839, 9.602], [5.77, 5.619, 21.814], [7.024, 2.117, 23.396], [2.94, 5.586, 16.833], [8.38, 6.201, 19.036], [8.493, 5.622, 22.001], [5.77, 2.118, 21.814], [5.732, 0.369, 23.77], [3.452, 2.134, 19.647], [5.731, 7.374, 23.77], [9.852, 0.37, 20.266], [10.418, 0.352, 14.709], [8.656, 2.551, 13.168], [0.478, 3.87, 23.762], [9.609, 7.37, 22.289], [4.038, 9.11, 14.118], [8.608, 5.088, 17.241], [1.793, 7.78, 19.729], [2.628, 7.723, 13.144], [10.141, 5.985, 16.071], [7.026, 9.116, 23.396], [3.465, 7.378, 16.195], [3.245, 2.12, 22.01], [5.773, 9.115, 21.812], [9.607, 3.87, 22.288], [0.478, 0.369, 23.763], [3.946, 2.008, 17.813], [8.494, 9.119, 22.002], [4.524, 3.803, 20.209], [0.303, 9.68, 17.889], [4.357, 7.372, 22.3], [2.143, 5.568, 12.312], [8.174, 7.368, 23.819], [2.919, 3.87, 23.822], [4.527, 7.501, 20.216], [5.731, 3.872, 23.771], [4.45, 0.325, 20.179], [8.172, 3.87, 23.814], [1.769, 9.119, 23.395], [9.462, 3.702, 20.177], [0.477, 7.37, 23.763], [9.488, 1.856, 18.166], [2.256, 1.719, 14.129], [1.32, 5.907, 19.724], [0.897, 5.672, 17.72], [0.272, 2.221, 19.675], [0.52, 5.614, 21.806], [1.868, 0.785, 19.667], [1.771, 5.618, 23.394], [7.026, 5.62, 23.395], [6.984, 0.158, 19.071], [0.229, 8.083, 15.791], [1.326, 1.548, 16.663], [9.608, 0.371, 22.29], [3.242, 9.122, 22.01], [2.918, 0.37, 23.825], [3.243, 5.621, 22.008], [0.517, 2.118, 21.808], [8.174, 0.368, 23.817], [4.358, 0.371, 22.301], [6.682, 2.478, 17.616], [3.267, 1.87, 15.993], [0.928, 9.549, 19.794], [6.763, 4.298, 16.943], [4.359, 3.872, 22.298], [3.132, 3.84, 15.672], [5.672, 9.215, 19.554], [3.142, 5.689, 18.864], [0.519, 9.115, 21.808], [8.49, 2.119, 22.001], [1.771, 2.119, 23.394], [2.917, 7.37, 23.823], [5.134, 5.688, 19.504], [9.975, 8.711, 13.777], [9.161, 7.433, 17.564], [7.495, 2.302, 19.631], [8.783, 9.899, 16.502], [5.348, 10.331, 13.583], [6.799, 7.321, 19.242], [1.516, 5.822, 15.154], [5.327, 9.218, 17.451], [4.923, 8.372, 15.821], [6.54, 9.392, 14.682], [6.101, 7.032, 15.585], [1.705, 4.067, 13.902], [9.83, 6.987, 20.136], [10.096, 1.032, 16.607], [6.758, 0.438, 16.763], [1.818, 3.483, 19.615], [5.199, 1.538, 12.753], [8.81, 6.894, 14.738], [4.361, 6.771, 13.04], [7.205, 7.316, 14.112], [10.014, 4.136, 14.829], [6.97, 4.637, 19.185]]}, "structure_after_r2SCAN": {"cell_angstrom": [10.5, 10.5, 29.0], "elements": "O O Si O O O O O O O Si O O O Si Si O O Si Si O O Si Si O O Si O Si Si O Si Si Si Si Si O Si Si O Si O Si O O O O O Si O O O O O O Si O O O O O O O Si O O Si O O O O O O Hf Hf Hf O O O Hf O O O O O Hf O O O Hf Hf Hf O O O Hf O O O O O Hf O O O O O O O Hf O O O O Hf O Hf O O Hf Hf O O O Hf O O O O O Hf O Hf Hf Hf Hf O Hf O O O Hf O Hf Tb O Tb O Ti O O O Ti O O Tb O Ti Tb O O O O Ti O O", "tags": "1010001011010010111101101000001110001111111110101111000010000010000101112211222121112211111212222121121221212212111112122111222222211112111222211111111111111111111111", "positions_angstrom": [[8.388, 8.865, 10.032], [10.096, 2.97, 6.099], [2.946, 9.447, 10.232], [10.276, 7.886, 8.222], [8.275, 9.634, 7.579], [0.673, 5.413, 7.341], [8.194, 4.684, 10.439], [6.567, 9.819, 5.434], [1.184, 6.45, 9.798], [1.789, 9.536, 13.248], [7.968, 6.648, 6.448], [6.966, 5.809, 13.041], [10.433, 0.871, 7.644], [6.603, 4.826, 8.44], [5.481, 5.634, 12.436], [10.237, 1.318, 6.089], [5.372, 0.815, 15.2], [0.833, 1.375, 12.205], [9.724, 1.517, 11.957], [1.004, 5.977, 11.321], [8.426, 7.992, 5.592], [3.623, 0.418, 10.417], [9.154, 3.138, 14.532], [3.906, 7.888, 7.998], [6.137, 3.169, 10.678], [9.047, 0.356, 5.465], [1.273, 0.52, 8.475], [5.052, 3.951, 6.618], [8.095, 9.594, 5.966], [8.754, 8.41, 8.531], [9.166, 1.948, 15.641], [5.045, 2.832, 11.84], [3.329, 1.903, 9.822], [2.573, 0.771, 5.935], [4.541, 2.48, 7.069], [5.128, 10.182, 6.099], [2.918, 8.401, 11.426], [1.536, 0.607, 13.489], [7.955, 9.364, 11.514], [6.472, 9.827, 11.861], [6.631, 4.602, 10.044], [4.859, 4.146, 12.822], [10.395, 8.662, 16.702], [3.542, 2.843, 11.129], [0.61, 7.176, 12.385], [2.347, 10.496, 7.37], [5.578, 5.088, 17.169], [4.578, 6.407, 7.849], [9.521, 3.825, 10.133], [0.135, 4.576, 11.096], [5.702, 5.699, 10.814], [9.47, 2.255, 10.557], [7.896, 7.128, 8.017], [5.435, 1.147, 6.781], [3.135, 2.264, 6.273], [9.962, 4.317, 7.061], [9.112, -0.006, 11.977], [4.354, 2.448, 8.676], [2.32, 7.533, 7.759], [6.473, 6.124, 6.091], [8.878, 5.3, 6.338], [1.109, 0.936, 5.254], [4.051, 8.676, 9.35], [0.96, 6.769, 8.235], [9.624, 3.639, 8.508], [4.681, 8.892, 6.984], [5.628, 5.337, 7.242], [1.825, 1.891, 9.189], [3.78, 10.468, 5.175], [8.327, 8.179, 12.551], [7.796, 3.938, 14.855], [1.44, 9.831, 9.608], [6.43, 5.465, 21.556], [7.685, 1.963, 23.138], [3.472, 5.488, 16.622], [8.962, 6.086, 18.776], [9.153, 5.468, 21.743], [6.431, 1.964, 21.556], [6.393, 0.215, 23.512], [4.051, 1.976, 19.421], [6.391, 7.22, 23.512], [10.474, 0.204, 20.009], [10.847, 0.433, 14.564], [9.041, 2.441, 13.072], [1.138, 3.716, 23.504], [10.269, 7.216, 22.031], [4.28, 9.106, 14.052], [9.175, 4.994, 16.992], [2.354, 7.618, 19.415], [2.761, 7.61, 13.165], [10.676, 5.899, 15.785], [7.687, 8.962, 23.138], [3.852, 7.349, 16.149], [3.905, 1.966, 21.752], [6.434, 8.961, 21.554], [10.268, 3.716, 22.03], [1.139, 0.215, 23.505], [4.496, 1.871, 17.578], [9.155, 8.965, 21.744], [5.156, 3.636, 19.95], [0.836, 9.625, 17.591], [5.017, 7.218, 22.042], [2.388, 5.571, 12.068], [8.835, 7.214, 23.561], [3.58, 3.716, 23.564], [5.133, 7.345, 19.962], [6.392, 3.718, 23.513], [5.091, 0.196, 19.936], [8.832, 3.716, 23.556], [2.43, 8.965, 23.138], [10.13, 3.577, 19.928], [1.138, 7.216, 23.505], [9.924, 1.693, 18.018], [2.694, 1.623, 13.951], [1.872, 5.736, 19.45], [1.464, 5.517, 17.419], [0.877, 2.058, 19.4], [1.181, 5.46, 21.548], [2.484, 0.597, 19.415], [2.431, 5.464, 23.136], [7.687, 5.466, 23.137], [7.59, -0.024, 18.794], [0.761, 8.003, 15.475], [1.772, 1.566, 16.603], [10.268, 0.217, 22.032], [3.903, 8.968, 21.752], [3.579, 0.216, 23.567], [3.904, 5.467, 21.75], [1.178, 1.964, 21.55], [8.834, 0.214, 23.559], [5.019, 0.217, 22.043], [7.166, 2.345, 17.433], [3.686, 1.812, 15.828], [1.512, 9.385, 19.508], [7.311, 4.16, 16.77], [5.02, 3.718, 22.041], [3.59, 3.748, 15.482], [6.271, 9.06, 19.31], [3.702, 5.525, 18.647], [1.18, 8.961, 21.55], [9.151, 1.965, 21.744], [2.432, 1.965, 23.136], [3.577, 7.216, 23.565], [5.699, 5.53, 19.253], [10.161, 8.803, 13.668], [9.812, 7.33, 17.349], [8.06, 2.128, 19.424], [9.291, 9.729, 16.163], [5.575, 10.316, 13.516], [7.395, 7.215, 18.947], [2.075, 5.819, 14.818], [5.765, 9.168, 17.279], [5.288, 8.33, 15.685], [6.834, 9.289, 14.546], [6.456, 6.972, 15.512], [2.288, 3.989, 13.597], [10.428, 6.835, 19.888], [10.577, 0.958, 16.445], [7.248, 0.318, 16.543], [2.428, 3.31, 19.359], [5.315, 1.519, 12.672], [9.164, 6.85, 14.644], [4.544, 6.723, 13.114], [7.527, 7.193, 14.037], [10.532, 4.071, 14.595], [7.564, 4.525, 18.936]]}, "notes_on_the_results": {"known_limit": "Where our DFT code holds a lanthanide's 4f shell in the core, it uses pslibrary's PAW files with an added f projector. That projector was set by agreement with VASP, so a repeat in VASP isn't wholly independent. "}, "run_times": ["melt and quench of 2 cells with the learned potential PET-MAD, 64 runs (166 atoms): 2,041 to 7,983 s each on 4 vCPUs (AMD EPYC, Intel Xeon).", "r²SCAN relaxation in our DFT code, 128 runs (166 atoms): 125 to 1,268 s each on 16 vCPUs (AMD EPYC, Intel Xeon).", "HSE06 single point in our DFT code, 4 runs (166 atoms): 578 to 921 s each on 16 vCPUs (AMD EPYC, Intel Xeon)."]}